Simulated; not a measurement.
{"formula": "Pt6Cu5Ge", "space_group": "Cmmm", "property": "orbital make-up of the electronic states", "method": {"name": "r²SCAN, with Löwdin's projections of the states", "program": "our DFT code", "known_error": "In our tests on 61 crystals, our DFT code and VASP agreed within 0.05 eV on a centre and 1 point on a share nine times in ten, but another choice of orbitals often changes a share by 10 to 60% of itself, and typically moves a centre by 0.1 eV, or by 0.3 for an early metal's d and 0.7 for a metal's p."}, "notes": ["Our DFT code projects the states on free atoms' orbitals, made orthogonal by Löwdin's method, and our own script averages over energy, so counts and shares are approximate.", "A shell's centre is the mean energy of the middle 80% of its filled states, over all its element's atoms, and its marks are the means around their 10% and 90% points. Its count includes its share of the bonds, so a formally empty shell has one too.", "Energies are from the Fermi level, and states are counted down to −12 eV, or −17 for Ge 4s and Ge 4p. A shell may have gaps between its marks, so its centre is a mean and needn't be a level. Weight in a distant band can pull a mark far out, and the centre too.", "Densities of states are of both spins, and are converged to about 5%, except beside narrow peaks and in dips. Those at the Fermi level are averaged over about 0.1 eV, so beside a steep edge they take in its tail.", "The rest of the states lies in shells that aren't named, such as most elements' outer s, or in no orbital, as between the atoms. Most metals' empty p shells aren't projected on, so their neighbours' counts and shares take in part of that weight.", "These states are calculated without spin–orbit coupling, which would split Pt 5d."], "structure": {"cell": {"a": 3.977, "b": 11.919, "c": 6.9}, "sites": [["Pt", "4k", 0, 0, 0.2615], ["Pt", "8n", 0, 0.3345, 0.2484], ["Cu", "2b", 0.5, 0, 0], ["Cu", "4i", 0, 0.165, 0], ["Cu", "4j", 0, 0.1755, 0.5], ["Ge", "2c", 0.5, 0, 0.5]], "relaxed_in": "r²SCAN", "starting_structure": "a calculated one from the Alexandria database"}, "values": {"filled_shells": {"Pt 5d": {"electrons_per_atom": 9.1, "centre_eV": -3.27, "lower_mark_eV": -5.7, "upper_mark_eV": -0.8}, "Cu 3d": {"electrons_per_atom": 9.7, "centre_eV": -2.38, "lower_mark_eV": -4.3, "upper_mark_eV": -1.0}, "Ge 4s": {"electrons_per_atom": 1.4, "centre_eV": -9.81, "lower_mark_eV": -11.5, "upper_mark_eV": -2.4}, "Ge 4p": {"electrons_per_atom": 2.8, "centre_eV": -5.29, "lower_mark_eV": -7.6, "upper_mark_eV": -1.6}}, "states_at_the_fermi_level_per_eV_per_atom": 0.36, "mean_states_per_eV_per_atom_in_ranges_from_the_fermi_level": {"−1.5 to 0 eV": 1.37, "−0.3 to 0 eV": 0.47, "0 to 0.3 eV": 0.33, "0 to 1.5 eV": 0.26}, "shares_at_the_fermi_level_percent": {"Pt 5d": 48, "Cu 3d": 23, "Ge 4p": 5, "Ge 4s": 2, "the rest": 22}, "states_at_the_fermi_level_per_eV_per_atom_of_its_element": {"Pt 5d": 0.35, "Cu 3d": 0.2, "Ge 4s": 0.073, "Ge 4p": 0.22}}, "ground_state": {"method": "r²SCAN", "program": "our DFT code", "energy_above_hull_meV_per_atom": 0, "magnetic_order": "none"}, "notes_on_the_results": {"notes": ["Within 1.5 eV of the Fermi level the density of states, per eV and atom and averaged over about 0.1 eV, is highest (2.44) at the lower end of that range. Within 1.5 eV of the Fermi level it is lowest (0.21) at +0.80 eV."]}, "run_times": {"this_property": ["Our DFT code, r²SCAN single point with density of states (12 atoms, 500 k-points, 2,890-point k-mesh for the density of states): 61 s on 16 vCPUs (AMD EPYC)."]}}